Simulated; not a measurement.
{"formula": "Cu4HfSe4", "space_group": "I-42m", "property": "effective masses", "method": {"name": "r²SCAN without spin–orbit coupling or phonons, as the bare bands' conductivity masses, averaged over each edge's carriers at 300 K", "program": "The DFT code and BoltzTraP2 26.3.1", "known_error": "In our tests against HSE06 with spin–orbit coupling, r²SCAN's mean masses were 8% off for the electrons of 12 semiconductors and 13% off for the holes of nine, which were mostly too light."}, "notes": ["A carrier's mass is the harmonic mean over directions.", "The distance to the next band is the least at one k-point, among the states within 0.1 eV of the edge.", "Spin–orbit coupling splits a degenerate valence top, and can make the holes' density-of-states mass lighter.", "The remaining notes are on the crystal's structure and ground state.", "r²SCAN puts Cu's and Ag's filled d levels too high, so such a compound's gap is typically 0.6 to 1.1 eV too narrow, and can close."], "values": {"electron_mass_mₑ": 0.34, "electron_masses_by_direction_mₑ": {"in the ab plane": 0.27, "along c": 0.69}, "electron_density_of_states_mass_mₑ": 0.34, "effective_density_of_conduction_states_at_300_K_per_cm3": 5e+18, "conduction_bottom_at": "Γ", "distance_to_the_next_conduction_band_eV": 0.53, "hole_mass_mₑ": 1.3, "hole_masses_by_direction_mₑ": {"in the ab plane": 1.2, "along c": 1.6}, "hole_density_of_states_mass_mₑ": 2.7, "effective_density_of_valence_states_at_300_K_per_cm3": 1.1e+20, "valence_top_at": "Γ", "distance_to_the_next_valence_band_eV": 0.0}, "structure": {"cell": {"a": 5.704, "c": 11.436}, "sites": [["Cu", "4c", 0, 0.5, 0], ["Cu", "4e", 0, 0, 0.2449], ["Hf", "2a", 0, 0, 0], ["Se", "8i", 0.2446, 0.2446, 0.3729]], "relaxed_in": "r²SCAN", "starting_structure": "a calculated one from the Alexandria database"}, "ground_state": {"method": "r²SCAN", "program": "dft", "energy_above_hull_meV_per_atom": 48, "magnetic_order": "none"}, "notes_on_the_results": {"notes": ["Two bands meet at the valence top."]}, "run_times": {"this_property": ["r²SCAN single point with band energies, 2 runs (9 atoms, 75 k-points): 22 s (bands at 38 k-points) and 29 s (bands at 114 k-points) on 4 vCPUs (AMD EPYC).", "r²SCAN single point with band energies, 4 runs (9 atoms, 75 k-points): from 19 s (bands at 199 k-points) to 34 s (bands at 320 k-points) on 16 vCPUs (AMD EPYC), summing to 93 s.", "BoltzTraP2, band interpolation and Boltzmann transport (9 atoms, 4 bands, 567 irreducible k-points): 13 s on 4 vCPUs (AMD EPYC).", "Together these used 29 vCPU-minutes."]}}